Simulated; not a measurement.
{"formula": "Sr5In", "space_group": "C2/m", "property": "relaxed structure and formation energy", "method": {"name": "r²SCAN", "program": "dft", "known_error": "On alloys and other crystals with few anions or none in our tests, it missed measured formation enthalpies by 0.05 eV per atom and volumes by 1.5% on average. Its competing phases and elements may have used any of our builds. Put on one zero, their energies agreed within 0.13 meV per atom in nine of ten, but about one magnetic run in fifty ended in another state."}, "notes": ["A learned potential took the relaxation's first steps, and DFT finished it. No distortion of lower symmetry was looked for, except any that an order of spins or orbitals brings, so the crystal may be unstable against one.", "The hull is built from a list of measured and predicted phases of these elements, in the same method. Most of those were relaxed by a learned potential and then loosely by DFT, which in a few left the potential's cell as it was.", "The states at the Fermi level are averaged over about 0.1 eV.", "A label such as Sr1 counts that element's sites, in the structure's order.", "The formation energy is relative to fcc Sr (ferromagnetic in r²SCAN, unlike the real metal; the moments lower that metal by about 8 meV per Sr atom) and tetragonal In.", "Our list of phases has no other structure of this formula, so none was compared."], "caution": "Some of these results are doubtful; see the notes after them.", "structure": {"cell": {"a": 14.528, "b": 4.253, "c": 10.267, "beta": 113.23}, "sites": [["Sr", "2a", 0, 0, 0], ["Sr", "4i", 0.3341, 0, 0.2201], ["Sr", "4i", 0.3684, 0, 0.6295], ["In", "2c", 0, 0, 0.5]], "relaxed_in": "r²SCAN", "before_relaxation": {"source": "a calculated one from the Alexandria database", "space_group": "C2/m", "cell": {"a": 14.455, "b": 4.251, "c": 9.968, "beta": 111.7}, "sites": [["Sr", "2a", 0, 0, 0], ["Sr", "4i", 0.3337, 0, 0.213], ["Sr", "4i", 0.3654, 0, 0.6331], ["In", "2c", 0, 0, 0.5]]}}, "values": {"formation_energy_eV_per_atom": -0.185, "energy_above_hull_meV_per_atom": 44, "cohesive_energy_eV_per_atom": 2.08, "band_gap_eV": 0.0, "states_at_fermi_level_per_eV_per_atom": 0.71, "unenhanced_sommerfeld_coefficient_mJ_per_K2_per_mol_of_atoms": 1.67, "density_g_per_cm3": 3.15, "volume_Å3_per_atom": 48.58, "magnetic_order": "antiferromagnetic", "kind_of_order_is_decided_in_this_method": true, "net_moment_μB_per_formula_unit": 0.0, "dimensions_of_bonding": 3, "is_polar": false, "nearest_neighbours_Å": {"Sr–In": 3.46, "Sr–Sr": 3.97}, "neighbours": {"Sr1": "12 Sr at 4.11 to 4.47 Å", "Sr2": "2 In at 3.62 Å and 9 Sr at 3.97 to 4.47 Å", "Sr3": "2 In at 3.46 Å (76° apart) and 10 Sr at 3.97 to 4.38 Å", "In": "8 Sr (4 at 3.46 and 4 at 3.62 Å) [cube]"}, "lowest_mixture_of_other_formulas": [{"formula": "Sr28In11", "space_group": "Imm2", "share_of_atoms": 0.591, "formation_energy_eV_per_atom": -0.388, "structure_is_from": "the Materials Project"}, {"formula": "Sr", "share_of_atoms": 0.409}], "energy_above_that_mixture_meV_per_atom": 44}, "notes_on_the_results": {"notes": ["The relaxed crystal is itself among the listed phases, one from Alexandria.", "Only some starts reach its moments, and DFT often gives such a metal moments that the real one lacks, so this one's may not be real."]}, "run_times": {"relaxation_and_ground_state": ["The learned potential PET-MAD, first guess at the structure, which DFT may not use (6 atoms): 14 s on 4 vCPUs (AMD EPYC).", "r²SCAN single point, 8 runs (6 atoms): from 11 s (120 k-points, light settings) to 2.3 min (120 k-points, spin-polarised, light settings) on 4 vCPUs (AMD EPYC), summing to 5.5 min.", "r²SCAN single point, 3 runs (12 atoms, 60 k-points, spin-polarised, light settings): 14 to 27 s each on 16 vCPUs (AMD EPYC), summing to 64 s.", "r²SCAN relaxation, 6 runs: from 10 s (6 atoms, 288 k-points, 4 steps) to 86 s (12 atoms, 192 k-points, spin-polarised, 5 steps) on 16 vCPUs, summing to 4.5 min.", "r²SCAN single point with band energies (12 atoms, 192 k-points, bands at 131 k-points, spin-polarised): 76 s on 16 vCPUs (AMD EPYC).", "Together these used 2.2 vCPU-hours."]}}